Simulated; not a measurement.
{"formula": "ZrCoSb", "space_group": "F-43m", "property": "relaxed structure and ground state", "method": {"name": "MS2", "program": "VASP 6.6.1", "in_general": "The crystal is relaxed with density functional theory in VASP, a plane-wave PAW code, using MS2, a meta-GGA functional, with spin. DFT starts from a learned potential's guess (PET-MAD or PET-OMat) where that lies near the starting structure, and from the starting structure too where the guess goes far. A few collinear magnetic orders are tried wherever a moment survives, and the relaxation keeps the starting symmetry unless such an order lowers it. All this is at 0 K, for perfectly ordered crystals, without zero-point energy, spin–orbit coupling, a Hubbard U or long-range dispersion forces. VASP gives the energies, forces and stresses, and our own optimiser moves the atoms and the cell, with the stress corrected for the finite cutoff. In our tests, runs on one structure settled in states up to 0.17 eV per atom apart, and volumes were up to 8% too small."}, "structure": {"cell": {"a": 6.04}, "sites": [["Zr", "4a", 0, 0, 0], ["Co", "4c", 0.25, 0.25, 0.25], ["Sb", "4b", 0.5, 0.5, 0.5]], "relaxed_in": "MS2", "starting_structure": "a calculated one from the Open Quantum Materials Database", "before_relaxation": {"space_group": "F-43m", "cell": {"a": 6.069}, "sites": [["Zr", "4a", 0, 0, 0], ["Co", "4c", 0.25, 0.25, 0.25], ["Sb", "4b", 0.5, 0.5, 0.5]]}}, "values": {"volume_Å3_per_atom": 18.36, "density_g_per_cm3": 8.2, "formation_energy_eV_per_atom": -0.721, "band_gap_eV": 1.12, "least_direct_gap_eV": 1.84, "magnetic_order": "none"}, "notes_on_the_results": {"notes": ["Relaxed ZrCoSb: space group F-43m, 3 atoms in the primitive cell, 18.36 Å³ per atom, 8.20 g/cm³", "Neighbours: Zr has 4 Co at 2.62 Å and 6 Sb at 3.02 Å. Co has 4 Zr at 2.62 Å and 4 Sb at 2.62 Å. Sb has 4 Co at 2.62 Å and 6 Zr at 3.02 Å.", "Formation energy: −0.721 eV per atom, from hcp Zr (space group P6_3/mmc), ferromagnetic fcc Co (space group Fm-3m, not its usual form) and rhombohedral Sb (space group R-3m).", "Magnetism: no moments survive from a start with parallel spins.", "Band gap (MS2): 1.12 eV, indirect, from L to X. The least direct gap is 1.84 eV, at a point near k = (0.99, 0.13, 0). Here k is in the reciprocal axes of the conventional cell."]}, "run_times": {"this_calculation": ["The learned potential PET-OMat, first guess at the structure, which DFT may not use (3 atoms): 7 s on 4 vCPUs (Intel Xeon).", "VASP, MS2 single point, 2 runs (3 atoms): 74 s (7×7×7 k-mesh) and 1.8 min (5×5×5 k-mesh, spin-polarised, light settings) on 4 vCPUs.", "The learned potential PET-OMat, finite-difference Hessian to precondition DFT's relaxation (3 atoms): 8 s on 4 vCPUs (Intel Xeon).", "VASP, MS2 relaxation (3 atoms, 5×5×5 k-mesh, 3 steps): 4.2 min on 4 vCPUs (AMD EPYC).", "VASP, MS2 single point with band energies (3 atoms, 6×6×6 k-mesh, bands at 106 k-points): 4.4 min on 4 vCPUs (Intel Xeon).", "Together these used 48 vCPU-minutes."]}}